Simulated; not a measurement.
{"formula": "La2O3", "space_group": "P-3m1", "property": "relaxed structure and ground state", "method": {"name": "r²SCAN", "program": "VASP 6.6.1", "in_general": "The crystal is relaxed with density functional theory in VASP, a plane-wave PAW code, using r²SCAN, a meta-GGA functional, with spin. DFT starts from a learned potential's guess (PET-MAD or PET-OMat) where that lies near the starting structure, and from the starting structure too where the guess goes far. A few collinear magnetic orders are tried wherever a moment survives, and the relaxation keeps the starting symmetry unless such an order lowers it. All this is at 0 K, for perfectly ordered crystals, without zero-point energy, spin–orbit coupling, a Hubbard U or long-range dispersion forces. VASP gives the energies, forces and stresses, and our own optimiser moves the atoms and the cell, with the stress corrected for the finite cutoff."}, "structure": {"cell": {"a": 3.935, "c": 6.119}, "sites": [["La", "2d", "1/3", "2/3", 0.2463], ["O", "1a", 0, 0, 0], ["O", "2d", "1/3", "2/3", 0.6461]], "relaxed_in": "r²SCAN", "starting_structure": "a calculated one from the Materials Project", "before_relaxation": {"space_group": "P-3m1", "cell": {"a": 3.931, "c": 6.112}, "sites": [["La", "2d", "1/3", "2/3", 0.2462], ["O", "1a", 0, 0, 0], ["O", "2d", "1/3", "2/3", 0.6459]]}}, "values": {"volume_Å3_per_atom": 16.41, "density_g_per_cm3": 6.59, "formation_energy_eV_per_atom": -3.699, "cohesive_energy_eV_per_atom": 6.95, "band_gap_eV": 4.22, "least_direct_gap_eV": 4.35, "magnetic_order": "none"}, "notes_on_the_results": {"notes": ["Relaxed La₂O₃: space group P-3m1, 5 atoms in the primitive cell, 16.41 Å³ per atom, 6.59 g/cm³", "Neighbours: La has 7 O (3 at 2.37, 1 at 2.45 and 3 at 2.73 Å). O1 has 6 La at 2.73 Å. O2 has 4 La (3 at 2.37 and 1 at 2.45 Å). The shortest La–La distance is 3.77 Å.", "Formation energy: −3.699 eV per atom, from double hcp La (space group P6_3/mmc) and O₂ molecules.", "Magnetism: no moments survive from a start with parallel spins.", "Band gap (r²SCAN): 4.22 eV, indirect, from L to K. The least direct gap is 4.35 eV, at K."]}, "run_times": {"this_calculation": ["VASP, r²SCAN single point, 2 runs (5 atoms): 74 s (288 k-points) and 80 s (75 k-points, spin-polarised, light settings) on 4 vCPUs (AMD EPYC).", "The learned potential PET-OMat, finite-difference Hessian to precondition DFT's relaxation (5 atoms): 10 s on 4 vCPUs (AMD EPYC).", "VASP, r²SCAN relaxation (5 atoms, 75 k-points, 2 steps): 78 s on 4 vCPUs (AMD EPYC).", "VASP, r²SCAN single point with band energies (5 atoms, 144 k-points, bands at 177 k-points): 2.8 min on 4 vCPUs (AMD EPYC).", "Together these used 27 vCPU-minutes."]}}